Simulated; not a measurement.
{"formula": "Ba2MgO3", "space_group": "C2/c", "property": "orbital make-up of the electronic states", "method": {"name": "r²SCAN, with Löwdin's projections of the states", "program": "our DFT code", "known_error": "In our tests on 61 crystals, our DFT code and VASP agreed within 0.05 eV on a centre and 1 point on a share nine times in ten, but another choice of orbitals often changes a share by 10 to 60% of itself, and typically moves a centre by 0.1 eV, or by 0.3 for an early metal's d and 0.7 for a metal's p."}, "notes": ["Our DFT code projects the states on free atoms' orbitals, made orthogonal by Löwdin's method, and our own script averages over energy, so counts and shares are approximate.", "A shell's centre is the mean energy of the middle 80% of its filled states, over all its element's atoms, and its marks are the means around their 10% and 90% points. Its count includes its share of the bonds, so a formally empty shell has one too.", "What a shell has below the lowest energy that is counted, as in the 2s bands of N, O and F, is left out, so its count can be short.", "Energies are from the valence-band top, and states are counted down to −12 eV, or −17 for Ba 5p. A shell may have gaps between its marks, so its centre is a mean and needn't be a level. Weight in a distant band can pull a mark far out, and the centre too.", "The shares of the highest filled and the lowest empty state are means over any states that are degenerate with them. Those within 0.3 eV can differ, since a flatter band nearby can outweigh that state.", "The rest of the states lies in shells that aren't named, such as most elements' outer s, or in no orbital, as between the atoms. Most metals' empty p shells aren't projected on, so their neighbours' counts and shares take in part of that weight.", "The empty d shell of Ba is projected on for the shares, and not for the counts.", "The d shell of Ba is wide enough to take in part of the neighbours' states, so its weight in the filled states can be too high.", "These states are calculated without spin–orbit coupling, which would split Ba 5p.", "The remaining notes are on the crystal's structure and ground state.", "The gap in r²SCAN is typically 20 to 30% too narrow, by our tests."], "structure": {"cell": {"a": 5.905, "b": 11.415, "c": 12.616, "beta": 93}, "sites": [["Ba", "8f", 0.2358, 0.2054, 0.3496], ["Ba", "8f", 0.2417, 0.1064, 0.9247], ["Mg", "8f", 0.2342, 0.4992, 0.8342], ["O", "4e", 0, 0.002, 0.25], ["O", "4e", 0, 0.413, 0.25], ["O", "8f", 0.1758, 0.3319, 0.8677], ["O", "8f", 0.2214, 0.0973, 0.5368]], "relaxed_in": "r²SCAN", "starting_structure": "a calculated one from the Materials Project"}, "values": {"filled_shells": {"Ba 5p": {"electrons_per_atom": 5.9, "centre_eV": -10.7, "lower_mark_eV": -11.3, "upper_mark_eV": -10.1}, "O 2p": {"electrons_per_atom": 5.5, "centre_eV": -0.9, "lower_mark_eV": -2.1, "upper_mark_eV": -0.2}}, "shares_within_0.3_eV_of_the_valence_band_top_percent": {"O 2p": 91, "Ba 5d": 4, "the rest": 5}, "shares_within_0.3_eV_of_the_conduction_band_bottom_percent": {"Ba 5d": 88, "O 2p": 7, "the rest": 5}, "shares_of_the_highest_filled_state_percent": {"O 2p": 93, "Ba 5d": 1, "the rest": 5}, "shares_of_the_lowest_empty_state_percent": {"Ba 5d": 89, "O 2p": 7, "the rest": 4}}, "ground_state": {"method": "r²SCAN", "program": "our DFT code", "energy_above_hull_meV_per_atom": 31, "magnetic_order": "none"}, "notes_on_the_results": {"notes": ["The highest energy at which Ba 5p holds most of the states is −10.12 eV, and the next band begins 7.20 eV above that."]}, "run_times": {"this_property": ["Our DFT code, r²SCAN single point with density of states, 2 runs (24 atoms, 75 k-points, 605-point k-mesh for the density of states): 56 to 65 s each on 16 vCPUs (AMD EPYC).", "Of these, the runs added for the analysis of the shells (methods run: r²SCAN) used 15 vCPU-minutes.", "Of these, the runs added for the analysis of the band edges (methods run: r²SCAN) used 17 vCPU-minutes.", "A calculation may also rest on runs that weren't added for it."]}}